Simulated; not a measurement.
{"formula": "Sr2Si", "space_group": "Pnma", "property": "Seebeck coefficient against doping and temperature", "of": {"carriers": "holes"}, "method": {"name": "Boltzmann equation at a constant relaxation time, on HSE06's bands with spin–orbit coupling, as our own script fitted them to its levels and r²SCAN's", "program": "The DFT code and BoltzTraP2 26.3.1", "known_error": "In our tests on 16 doped crystals with gaps under 1 eV in r²SCAN, it missed 66 measured coefficients by 20 μV/K in the median, and nine in ten by under 70."}, "notes": ["BoltzTraP2 interpolated the bands from 264 k-points that symmetry leaves distinct, and misses further points near the edges by about 1 meV.", "Each mass is that of one parabolic band with as many holes and the same conductivity or Seebeck coefficient. Those are of the holes alone, and count the undoped crystal's own among them.", "The values without an axis are for grains of all orientations side by side.", "While one sign of carrier conducts, the coefficient depends on how the relaxation time changes with energy, and not on its length. The second set of values has scattering in proportion to the density of states, which in doped crystals missed measurements by more, nearly always falling short, and sometimes had the wrong sign.", "The highest power factor is sought among the dopings of 10¹⁷ to 10²¹ per cm³ that give the coefficient the carriers' own sign, and leave the Fermi level within 0.5 eV of the gap.", "Doping only moves the Fermi level in the static crystal's bands, which is crude at 10²¹ per cm³. Phonon drag and polarons are left out, and whether the crystal can be so doped or so heated isn't calculated."], "caution": "Some of these results are doubtful; see the notes after them.", "values": {"net_doping_per_cm3": [1e+18, 1e+19, 1e+20, 1e+21], "seebeck_coefficient_microvolt_per_K": {"300 K": [543, 346, 161, 47], "600 K": [643, 447, 255, 102], "900 K": [67, 498, 321, 148]}, "seebeck_coefficient_with_scattering_by_density_of_states_microvolt_per_K": {"300 K": [472, 278, 103, -18], "600 K": [555, 374, 181, 16], "900 K": [-446, 272, 240, 61]}, "seebeck_coefficient_by_axis_microvolt_per_K": {"a": {"300 K": [526, 328, 138, 21], "600 K": [613, 415, 222, 62], "900 K": [281, 470, 282, 105]}, "b": {"300 K": [569, 373, 190, 58], "600 K": [670, 475, 281, 116], "900 K": [-46, 510, 342, 161]}, "c": {"300 K": [569, 373, 192, 79], "600 K": [689, 493, 301, 149], "900 K": [10, 542, 371, 193]}}, "conductivity_over_relaxation_time_1e18_per_ohm_m_s": {"300 K": [0.045, 0.44, 4.0, 21], "600 K": [0.028, 0.28, 2.6, 17], "900 K": [0.044, 0.18, 1.7, 13]}, "conductivity_over_relaxation_time_by_axis_1e18_per_ohm_m_s": {"a": {"300 K": [0.082, 0.81, 6.9, 23], "600 K": [0.043, 0.43, 3.8, 18], "900 K": [0.041, 0.23, 2.2, 13]}, "b": {"300 K": [0.04, 0.4, 4.0, 30], "600 K": [0.032, 0.32, 3.1, 23], "900 K": [0.068, 0.23, 2.2, 18]}, "c": {"300 K": [0.012, 0.12, 1.2, 9.2], "600 K": [0.01, 0.1, 1.0, 8.3], "900 K": [0.022, 0.083, 0.8, 7.1]}}, "undoped_seebeck_coefficient_microvolt_per_K": {"600 K": -362, "900 K": -310}, "undoped_seebeck_coefficient_with_scattering_by_density_of_states_microvolt_per_K": {"600 K": -687, "900 K": -461}, "undoped_seebeck_coefficient_by_axis_microvolt_per_K": {"a": {"600 K": 23, "900 K": -129}, "b": {"600 K": -506, "900 K": -369}, "c": {"600 K": -472, "900 K": -360}}, "undoped_conductivity_over_relaxation_time_1e18_per_ohm_m_s": {"600 K": 0.002, "900 K": 0.055}, "undoped_conductivity_over_relaxation_time_by_axis_1e18_per_ohm_m_s": {"a": {"600 K": 0.0016, "900 K": 0.039}, "b": {"600 K": 0.0035, "900 K": 0.096}, "c": {"600 K": 0.00097, "900 K": 0.029}}, "undoped_carriers_of_each_sign_per_cm3": {"600 K": 1.7e+16, "900 K": 5.9e+17}, "fermi_level_below_the_valence_band_top_eV": {"300 K": [-0.1, -0.04, 0.04, 0.17], "600 K": [-0.27, -0.15, -0.02, 0.14], "900 K": [-0.46, -0.3, -0.12, 0.09]}, "conductivity_mass_in_electron_masses": {"300 K": [0.63, 0.64, 0.7, 1.4], "600 K": [0.99, 1.0, 1.1, 1.7], "900 K": [1.6, 1.6, 1.6, 2.2]}, "seebeck_mass_in_electron_masses": {"300 K": [1.5, 1.5, 1.5, 1.6], "600 K": [1.6, 1.6, 1.6, 1.8], "900 K": [1.9, 1.9, 1.9, 2.0]}, "highest_power_factor_over_relaxation_time_1e10_W_per_m_K2_s": {"300 K": 10, "600 K": 21, "900 K": 29}, "doping_at_that_power_factor_per_cm3": {"300 K": 1e+20, "600 K": 3e+20, "900 K": 7e+20}, "seebeck_coefficient_at_that_power_factor_microvolt_per_K": {"300 K": 161, "600 K": 166, "900 K": 176}, "gap_of_these_bands_eV": 0.83}, "structure": {"cell": {"a": 8.132, "b": 5.142, "c": 9.58}, "sites": [["Sr", "4c", 0.0187, 0.25, 0.1739], ["Sr", "4c", 0.1506, 0.25, 0.5785], ["Si", "4c", 0.2532, 0.25, 0.8985]], "relaxed_in": "r²SCAN", "starting_structure": "a measured one from the Crystallography Open Database"}, "ground_state": {"method": "r²SCAN", "program": "dft", "energy_above_hull_meV_per_atom": 0, "magnetic_order": "none"}, "notes_on_the_results": {"notes": ["The bands are r²SCAN's, corrected by a fit to HSE06's own levels at 73 k-points. Near the edges the fit misses a point that is left out of it by about 14 meV, on average.", "The bands have a gap of 0.83 eV, against a gap of 0.62 eV in r²SCAN with spin–orbit coupling. HSE06 was made self-consistent on a thin k-mesh, which can widen a narrow gap by about 0.05 eV.", "Within 0.3 eV of their top, the valence bands have maxima at Γ (one valley). Near the valence band's top the fit misses one of HSE06's own levels by 37 meV, so a valley there may be only the fit's, and the holes' masses and coefficients may be well off.", "The undoped crystal's own electrons and holes change the coefficient by 10 μV/K or more up to 10¹⁹ per cm³ at 900 K, and the second set's often at heavier doping and lower temperature too. Those values hang on the gap, and on giving electrons and holes the same relaxation time.", "The undoped values hang on the gap, and the coefficient above all on the assumption that electrons and holes have the same relaxation time. At 600 K they hold only for a perfect crystal, since a real one's defects can outnumber so few carriers. At 300 K the gap is too wide for the sums to give them.", "The remaining notes are on the crystal's structure and ground state.", "At its size, the gap in r²SCAN is typically 20 to 40% too narrow, by our tests, and can be under half the real one."]}, "run_times": {"this_property": ["r²SCAN+SOC single point with band energies, 7 runs (12 atoms, 54 k-points): from 12 s (bands at 6 k-points) to 44 s (bands at 77 k-points) on 16 vCPUs (AMD EPYC), summing to 3.1 min.", "Gaussian-process model of a hybrid's correction to the bands, 4 runs: 2 to 4 s each on 4 vCPUs (Intel Xeon), summing to 11 s.", "HSE06+SOC single point with band energies, 3 runs (12 atoms, 8 k-points, light settings): from 2.9 min (bands at 20 k-points) to 4.6 min (bands at 27 k-points) on 16 vCPUs (AMD EPYC), summing to 12 min.", "BoltzTraP2, band interpolation and Boltzmann transport (12 atoms, 15 bands, 264 irreducible k-points): 12 s on 4 vCPUs (Intel Xeon).", "BoltzTraP2, band interpolation and search for valleys (12 atoms, 15 bands, 264 irreducible k-points): 6 s on 4 vCPUs (Intel Xeon).", "Together these used 4.0 vCPU-hours."]}}